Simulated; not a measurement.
{"formula": "MgInAs", "space_group": "R-3m", "property": "electric field gradients and quadrupole couplings", "method": {"name": "r²SCAN+rVV10", "program": "dft", "known_error": "In our tests on 74 crystals, 83 quadrupole couplings of various elements lay typically 10% from the measured ones, and within 25% four times in five, though small ones can be far off."}, "notes": ["The gradients are for atoms at rest. Vzz is the tensor's principal value of largest size. A coupling is the size of eQVzz/h, for the isotope's tabulated quadrupole moment Q (Stone, IAEA, INDC(NDS)-0833, 2021).", "Spin–orbit coupling is left out, which can move the gradients at and beside In. In our tests it moved some heavy elements' by next to nothing, and Bi's in Bi₂Se₃ by over half."], "caution": "Some of these results are doubtful; see the notes after them.", "values": {"sites": {"Mg": {"Vzz_1e21_V_per_m2": 0.56, "asymmetry": 0.0, "isotope": "25Mg", "quadrupole_coupling_size_MHz": 2.67, "highest_NQR_line_MHz": 0.802}, "In": {"Vzz_1e21_V_per_m2": -3.09, "asymmetry": 0.0, "isotope": "115In", "quadrupole_coupling_size_MHz": 57.6, "highest_NQR_line_MHz": 9.6}, "As": {"Vzz_1e21_V_per_m2": 3.75, "asymmetry": 0.0, "Vzz_axis": "along c (towards a neighbouring Mg)", "isotope": "75As", "quadrupole_coupling_size_MHz": 28.2, "highest_NQR_line_MHz": 14.1}}}, "structure": {"cell": {"a": 4.296, "c": 28.191}, "sites": [["Mg", "6c", 0, 0, 0.1324], ["In", "6c", 0, 0, 0.3726], ["As", "6c", 0, 0, 0.2299]], "relaxed_in": "r²SCAN+rVV10", "starting_structure": "a calculated one from the Alexandria database"}, "ground_state": {"method": "r²SCAN+rVV10", "program": "dft", "energy_above_hull_meV_per_atom": 134, "magnetic_order": "none"}, "notes_on_the_results": {"notes": ["By Löwdin's projections, As's p orbital along the axis of Vzz holds 1.47 electrons, and the two across it 1.52 each on average. These counts move charge from anions to cations, so they compare only between sites with like neighbours, and to about 0.03 electron. In our tests an imbalance of under 0.2 electron followed the gradient poorly.", "At Mg and In, a coarser mesh of k-points may change the gradient by up to a quarter, or by 0.04 × 10²¹ V/m² where it is small."]}, "run_times": {"this_property": ["r²SCAN+rVV10 single point with electric field gradients, 2 runs (6 atoms): 5 s (1,350 k-points) and 8 s (3,200 k-points) on 16 vCPUs (AMD EPYC).", "r²SCAN+rVV10 single point (6 atoms, 722 k-points): 25 s on 4 vCPUs (Intel Xeon).", "Together these used 5.1 vCPU-minutes."]}}